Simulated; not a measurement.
{"formula": "MgGa2GeN4", "space_group": "I-42m", "property": "point defect", "of": {"defect": "Ga on Ge's site"}, "method": {"name": "r²SCAN supercell at one k-point, searched from several starting structures in PBEsol, corrected for its size, and set against HSE06's band edges", "program": "VASP 6.6.1, with our DFT code for the band edges and the permittivity, and pydefect 0.10.1 for the correction", "known_error": "This sort of defect wasn't checked systematically, but donors' levels deeper than 0.1 eV were 0.4 eV from measured ones on average, and anion vacancies' 0.6 eV, and localised holes were up to 0.8 eV too deep; formation energies were 0.5 eV off for Schottky and Frenkel pairs, nearly all in halides, and a like calculation of neutral oxygen vacancies was 0.8 eV off."}, "notes": ["Charges from +1 to −1 were calculated, in a supercell of 80 atoms whose images lie 9.9 Å apart. There, at one mean-value k-point, away from Γ, VASP relaxed ten defect structures with PBEsol, and then, with r²SCAN, the best at each charge that the defect held. A relaxation stops, often at its first step in the second functional, once it is predicted to gain under 4 meV more in the first or 8 meV in the second, and that gain is counted. One that runs out of steps may have up to 50 meV left. The size correction (after Kumagai and Oba) uses a static permittivity of 9.1 to 9.7 by axis.", "The remaining notes are on the crystal's structure and ground state.", "The gap in r²SCAN is typically 20 to 30% too narrow, by our tests."], "caution": "Some of these results are doubtful; see the notes after them.", "values": {"host_band_gap_eV": 3.43, "stable_charges": [0, -1], "further_charges_may_be_stable": true, "transition_levels": [{"charges": "0/-1", "above_valence_band_eV": 0.82, "below_conduction_band_eV": 2.61, "kind": "hole localised at the defect"}], "formation_energy_with_fermi_level_at_valence_band_top_eV": {"+1": 2.52, "0": 1.87, "-1": 2.69}, "formation_energy_with_fermi_level_in_mid_gap_eV": 0.98, "growth_for_these_energies": {"favours_the_defect": "most", "chemical_potentials_from_elements_at_0_K_eV": {"Ga": -0.28, "Ge": -0.03}, "in_equilibrium_with": ["the phases into which the crystal would decompose, in its place", "N₂ gas at 1000 K and 1 bar", "solid GaN from the Materials Project", "solid MgGeN₂ from the Materials Project", "solid Mg₃N₂ from the Materials Project"]}, "opposite_growth": {"chemical_potentials_from_elements_at_0_K_eV": {"Ga": -0.28, "Ge": 0.0}, "in_equilibrium_with": ["the phases into which the crystal would decompose, in its place", "elemental Ge", "N₂ gas at 1000 K and 1 bar", "solid GaN from the Materials Project"], "adds_to_formation_energy_eV": 0.03}, "unpaired_electrons": {"0": 1, "-1": 0}, "capture_of_a_carrier": {"charge_before": 0, "captures": "electron", "zero_phonon_line_eV": 2.61, "relaxation_energy_eV": 0.48, "mean_phonon_energy_meV": 61, "huang_rhys_factor": 7.9, "classical_barrier_to_nonradiative_capture_eV": 2.35, "emission_peak_if_radiative_eV": 2.13, "emission_width_at_300_K_eV": 0.44}}, "structure": {"cell": {"a": 4.574, "c": 8.815}, "sites": [["Mg", "2a", 0, 0, 0], ["Ga", "4d", 0, 0.5, 0.25], ["Ge", "2b", 0, 0, 0.5], ["N", "8i", 0.2319, 0.2319, 0.3742]], "relaxed_in": "r²SCAN", "starting_structure": "a calculated one from the Alexandria database"}, "ground_state": {"method": "r²SCAN", "program": "our DFT code", "energy_above_hull_meV_per_atom": 24, "magnetic_order": "none"}, "notes_on_the_results": {"notes": ["Aligned by the mean electrostatic potential, HSE06's valence-band top lies 0.57 eV below r²SCAN's, and its conduction-band bottom 0.24 eV above r²SCAN's, whose gap is 2.62 eV with the supercell's settings. Unless it is said below, a deep level stays put while those edges move, so its depth changes by that edge's shift.", "At the level (0/−1) the hole is localised on a pair of N that were 3.12 Å apart. Its energy is taken from the orbital that it empties, in the distorted cell with that orbital filled, since r²SCAN would spread it out, and moves with the valence-band top from r²SCAN to HSE06. It isn't known whether the defect can turn positive, since no starting structure put a second hole into the first one's distortion.", "At a charge of −1, it has 4 N at 1.94 Å, where Ge had 4 N at 1.87 Å. At a charge of 0 the defect has the localised hole. It is shared by two N, which close from 3.12 to 2.94 Å and hold 31% of its orbital each.", "At a charge of +1 it or the atoms near it can rearrange, but the best such structure that was found misses being stable by 0.65 eV where it comes nearest: it has 4 N at 1.84 to 1.96 Å, where Ge had 4 N at 1.87 Å, and lies 0.3 Å off the site, and 2 N atoms have moved 0.8 Å off their sites, and two N have formed a bond of 1.64 Å.", "These energies put the crystal 24 meV per atom above its competing phases of other formulas, which is within the functional's error, so it is taken as level with them, which narrows the chemical potentials' range or fixes them.", "At a charge of 0 the defect can capture an electron from the conduction-band bottom, which frees 2.61 eV. The atoms then move, by 1.3 amu^½ Å in mass-weighted distance, and give 0.48 eV to phonons, so the emission peaks at 2.13 eV. Of that relaxation, 0.16 eV is the correction for the cell's size, mostly for the ions' polarisation beyond it. The motion and its forces are only those within the cell. By the forces that set off that motion, the phonons' mean energy is 61 meV, and so the Huang–Rhys factor is 7.9. That makes the band 0.40 eV wide at half its height in the cold, and 0.44 eV at 300 K. The two states' parabolas cross 2.4 eV up, which is the classical barrier to capture without light. Any error in HSE06's gap passes into these energies. Stiff modes rule the phonons' mean energy, so the Huang–Rhys factor is a lower bound. In our tests in GaN, this method's emission peaks were 0.15 to 0.9 eV too low.", "N₂ is taken as no richer than at 1000 K and 1 bar, and all else is at 0 K. With the Fermi level less than 0.74 eV below the conduction-band bottom its energy is below zero, so it would form until it had pushed the Fermi level back.", "Only the nearest neighbours are listed, so longer bonds may be left out. HSE06 often makes so wide a gap too narrow, by a few tenths of an eV or, in the widest, by over 2 eV, so levels may lie further from one edge or both than is given, and one just inside the true gap may be missed. The edges' error also passes into the formation energies of charged states, and of those with a shallow or localised carrier."]}, "run_times": {"this_property": ["Our DFT code, r²SCAN single point (8 atoms, 5×5×5 k-mesh): 6 s on 4 vCPUs (AMD EPYC).", "Our DFT code, HSE06 single point with band energies (8 atoms, 5×5×5 k-mesh, bands at 1 k-point): 22 s on 16 vCPUs (AMD EPYC).", "Our DFT code, r²SCAN single point with band energies (8 atoms, 245 k-points, bands at 4 k-points): 7 s on 4 vCPUs (AMD EPYC).", "Our DFT code, r²SCAN DFPT Γ-point phonons, permittivity and Born charges with their ground state (8 atoms, 147 k-points, further k-points of its own for the field's response): 18 s on 16 vCPUs (AMD EPYC).", "pydefect, finite-size charge corrections, 13 runs: 2 to 4 s each on 4 vCPUs (AMD EPYC), summing to 33 s.", "Its runs, timed or not, include those on the perfect crystal, and any on an element, but not those behind its hull of competing phases."]}}